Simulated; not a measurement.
{"material": "amorphous SiO₂/largely crystalline HfO₂ with an oxide layer of 75% Zr and 25% Pr", "family": "dipole layers between amorphous silica and largely crystalline hafnia", "design": {"dopant": "Pr", "codopant": "Zr", "share": 75}, "added_cations_1e14_per_cm2": {"Pr": 1.81, "Zr": 5.44}, "method": "Learned potentials made this structure. NEP89 quenched the two films, and PET-MAD relaxed them, and then, with every mass set to 25 u, melted the middle of the stack at 5000 K, held it at 3200 K for 4.5 ps, cooled it to 1400 K in 9 ps and then to 100 K, and relaxed it. r²SCAN in our DFT code at 500 eV (PAW, Γ point, dipole correction) then relaxed it for up to 12 steps, towards 0.12 eV/Å. Atoms tagged 0 stayed where the potentials put them, and those tagged 2 moved as one body. The undoped stacks' and crystalline oxides' values were calculated beforehand in our DFT code, with the same PAW files. A threshold shift is the vacuum step of a blank, which is the same stack with a layer of HfO₂, less this stack's. The learned potential is poor for open 4f shells, so it melted La in place of Pr, and only the DFT relaxation tells the two apart. There Pr is trivalent, with its 4f electrons held in the core, so their levels are left out of the gap.", "check_against_measurements": "This method missed its check: for six elements, differences between mean shifts were 0.32 V off, where 0.25 was allowed and predicting no change gives 0.44. That supports a large change's direction, and not its size. The other quantities are unchecked. No measured shift was compared for Pr. No measured shift was compared for Zr.", "limits": "There is no silicon channel, gate metal or fixed charge, and the layer was put at the interface by hand. The potentials have no explicit long-range electrostatics. PET-MAD's energies favour large dipoles more than r²SCAN's do, so it probably exaggerates differences between layers. The slab's free faces can set its gap. The melt's height is fixed by an assumed volume for each oxide, which the added thickness mostly repeats.", "note": "This is one small glass. Its step scatters from glass to glass by 0.6 to 1.2 V, depending on the layer, so only the mean of many is a prediction. A state's shares are as our DFT code divides it among the atoms, and another division would give other shares.", "caution": "Some of these results are doubtful; see the notes after them.", "zero_of_the_shifts": "The blank only adds HfO₂ to HfO₂, which should shift nothing, yet its vacuum step lies 0.26 ± 0.05 V from that of the stack with no layer, for an unknown cause. So the zero of these shifts is unsure by about that much, and those from the blank were mostly more negative than the measured ones.", "threshold_shift_of_all_cells_V": {"mean": -0.261, "standard_error": 0.068, "cells": 128, "mean_from_the_stack_with_no_layer": 0.004}, "r2SCAN": {"vacuum_step_hafnia_less_silica_eV": -1.623, "slab_gap_eV": 4.181, "highest_filled_state_shares": {"O": 0.95, "Si": 0.03, "Hf": 0.0, "Zr": 0.01, "Pr": 0.01}, "lowest_empty_state_shares": {"O": 0.39, "Si": 0.0, "Hf": 0.61, "Zr": 0.0, "Pr": 0.0}, "threshold_shift_V": 0.739, "largest_force_left_eV_per_angstrom": 0.191, "dopants": {"Pr": {"effective_coordination_number": 6.01, "oxygen_bond_angstrom": 2.456, "share_of_its_oxygens_on_Si": 0.46, "share_of_its_oxygens_on_Hf": 0.38}, "Zr": {"effective_coordination_number": 5.19, "oxygen_bond_angstrom": 2.068, "share_of_its_oxygens_on_Si": 0.33, "share_of_its_oxygens_on_Hf": 0.46}}, "Si_O_Si_bridges": 42, "oxygens_on_one_Si": 12, "O_O_bonds": 0}, "structure_from_the_learned_potentials": {"cell_angstrom": [10.5, 10.5, 29.0], "elements": "O Si O O O O Si O O O Si O O Si O O Si Si Si O O Si O O O Si Si O Si O O O Si O O Si Si O O Si O Si O Si O O O O Si Si O O Si O O Si O O Si O O O O O O O Si O O O Si O O O Hf O O O O O Hf O O Hf O O Hf O O O Hf O O O Hf O O O Hf O Hf O O O O O O O O O O O Hf O O Hf Hf Hf O O Hf O O Hf Hf Hf Hf Hf Hf Hf O O O Hf Hf Hf O O O O O O Hf O Zr O Zr O O O Zr Zr Zr O O O O Pr O Zr O O O O Pr O O", "tags": "01001000101100110111010010110011010010011000100000010010000101110110111111221222111211221221211221211122211212222211212222212122211111112111121211111111111111111111111", "positions_angstrom": [[7.891, 5.193, 6.348], [9.135, 3.168, 9.784], [6.822, 0.282, 8.078], [1.609, 0.13, 8.028], [2.034, 1.242, 10.216], [0.536, 1.276, 5.907], [8.693, 3.921, 7.012], [8.406, 7.182, 8.049], [3.618, 8.947, 12.03], [0.491, 7.145, 7.942], [9.269, 5.712, 11.37], [7.987, 2.007, 9.782], [2.058, 3.404, 5.398], [9.74, 7.282, 8.988], [10.156, 6.128, 10.078], [7.022, 8.978, 9.99], [4.563, 2.6, 8.287], [3.927, 8.708, 10.47], [2.363, 6.138, 14.374], [8.109, 6.901, 11.369], [5.439, 8.671, 7.781], [8.216, 8.506, 10.952], [3.94, 5.146, 5.26], [1.858, 6.798, 5.669], [3.144, 5.438, 10.149], [4.308, 0.776, 5.958], [8.965, 5.761, 14.214], [1.472, 0.921, 18.047], [6.03, 9.64, 8.932], [7.02, 7.79, 5.875], [5.847, 7.931, 16.132], [3.763, 1.284, 12.205], [7.302, 1.797, 8.344], [9.54, 8.586, 9.96], [4.41, 7.724, 5.514], [0.564, 7.515, 6.345], [4.32, 7.446, 16.346], [9.622, 7.086, 5.718], [4.414, 2.258, 5.209], [3.36, 4.903, 11.704], [8.244, 9.5, 12.231], [1.221, 1.483, 8.831], [6.127, 2.892, 8.384], [3.434, 6.524, 5.995], [4.874, 4.56, 12.188], [3.928, 3.719, 7.332], [5.436, 10.142, 5.601], [4.317, 1.161, 7.55], [8.194, 6.815, 6.469], [3.628, 3.622, 5.743], [8.135, 2.38, 7.06], [9.912, 5.775, 12.875], [0.884, 2.815, 6.327], [3.536, 6.479, 7.605], [10.36, 2.137, 9.499], [1.424, 10.497, 6.407], [8.848, 4.271, 8.573], [2.868, 0.084, 5.67], [5.616, 8.594, 6.164], [9.018, 4.099, 11.111], [0.703, 9.109, 6.088], [7.604, 4.984, 13.806], [2.51, 3.483, 11.717], [4.722, 10.012, 9.855], [10.112, 3.799, 6.239], [4.088, 2.63, 9.815], [3.501, 6.73, 9.23], [1.507, 2.741, 7.844], [4.814, 7.36, 10.049], [4.278, 6.599, 17.819], [3.11, 2.144, 11.007], [2.638, 8.115, 9.604], [10.246, 2.646, 16.225], [6.495, 5.996, 19.847], [10.143, 0.609, 22.261], [8.395, 9.993, 21.974], [10.304, 0.892, 20.137], [6.643, 9.671, 23.786], [8.394, 7.269, 21.782], [8.39, 2.02, 21.775], [8.695, 1.294, 16.201], [3.121, 6.326, 20.07], [8.184, 3.153, 17.703], [4.892, 8.524, 23.363], [10.065, 6.108, 20.241], [10.038, 10.087, 16.486], [1.391, 8.525, 23.367], [1.391, 4.747, 21.977], [5.016, 1.08, 18.006], [4.892, 9.994, 21.972], [8.392, 3.27, 23.361], [4.856, 3.824, 18.155], [8.393, 4.744, 21.975], [6.742, 3.265, 19.876], [8.38, 7.272, 19.624], [3.143, 1.978, 23.73], [3.147, 7.229, 23.739], [8.543, 5.833, 18.109], [6.642, 5.858, 22.266], [3.094, 3.541, 19.944], [10.468, 10.086, 18.438], [9.976, 8.52, 19.613], [4.89, 4.746, 21.975], [6.639, 7.23, 23.734], [6.641, 1.978, 23.728], [3.203, 0.945, 20.028], [9.008, 0.58, 14.324], [4.888, 7.271, 21.779], [7.923, 8.37, 17.876], [4.89, 2.02, 21.775], [10.138, 1.977, 23.734], [1.392, 9.995, 21.974], [3.142, 0.609, 22.26], [1.389, 7.273, 21.784], [1.778, 3.492, 17.691], [8.494, 2.184, 19.641], [8.394, 8.523, 23.365], [10.211, 4.332, 17.389], [3.141, 9.671, 23.787], [1.388, 2.022, 21.777], [4.891, 3.27, 23.36], [10.144, 9.67, 23.79], [10.139, 7.228, 23.743], [1.157, 7.227, 19.646], [10.142, 5.86, 22.268], [1.481, 2.258, 19.589], [1.39, 3.273, 23.363], [6.644, 0.607, 22.259], [3.141, 5.861, 22.267], [6.643, 10.002, 18.511], [4.727, 9.156, 18.742], [10.186, 3.341, 19.308], [6.618, 0.795, 20.098], [6.804, 4.566, 18.237], [5.001, 7.431, 19.692], [4.875, 2.301, 19.674], [6.641, 4.419, 23.788], [6.736, 8.509, 20.032], [3.384, 8.763, 16.424], [9.493, 5.276, 15.683], [1.854, 4.748, 15.04], [10.141, 4.418, 23.791], [3.066, 4.884, 18.408], [3.14, 4.419, 23.79], [6.095, 3.693, 13.534], [4.648, 3.018, 14.828], [7.606, 7.002, 16.375], [8.612, 7.347, 14.617], [5.49, 0.127, 14.177], [6.518, 5.372, 16.475], [7.306, 0.602, 13.3], [3.523, 10.308, 13.465], [5.384, 1.421, 15.867], [7.159, 2.193, 15.005], [3.427, 0.812, 15.964], [1.685, 0.228, 13.935], [3.789, 6.48, 15.167], [10.459, 9.124, 14.293], [2.7, 5.908, 12.78], [3.209, 10.24, 17.801], [8.588, 0.622, 18.353], [1.771, 8.932, 18.69], [1.384, 7.411, 14.497], [6.924, 0.18, 16.57], [1.93, 2.534, 15.23], [6.801, 2.208, 12.391], [1.208, 5.896, 18.131]]}, "structure_after_r2SCAN": {"cell_angstrom": [10.5, 10.5, 29.0], "elements": "O Si O O O O Si O O O Si O O Si O O Si Si Si O O Si O O O Si Si O Si O O O Si O O Si Si O O Si O Si O Si O O O O Si Si O O Si O O Si O O Si O O O O O O O Si O O O Si O O O Hf O O O O O Hf O O Hf O O Hf O O O Hf O O O Hf O O O Hf O Hf O O O O O O O O O O O Hf O O Hf Hf Hf O O Hf O O Hf Hf Hf Hf Hf Hf Hf O O O Hf Hf Hf O O O O O O Hf O Zr O Zr O O O Zr Zr Zr O O O O Pr O Zr O O O O Pr O O", "tags": "01001000101100110111010010110011010010011000100000010010000101110110111111221222111211221221211221211122211212222211212222212122211111112111121211111111111111111111111", "positions_angstrom": [[7.891, 5.193, 6.348], [9.144, 3.142, 9.749], [6.822, 0.282, 8.078], [1.609, 0.13, 8.028], [2.018, 1.234, 10.224], [0.536, 1.276, 5.907], [8.693, 3.921, 7.012], [8.406, 7.182, 8.049], [3.684, 8.898, 12.058], [0.491, 7.145, 7.942], [9.293, 5.676, 11.238], [8.003, 1.974, 9.773], [2.058, 3.404, 5.398], [9.74, 7.282, 8.988], [10.187, 6.08, 9.974], [7.03, 8.944, 9.951], [4.563, 2.6, 8.287], [3.935, 8.683, 10.49], [2.183, 6.301, 14.163], [8.153, 6.89, 11.243], [5.439, 8.671, 7.781], [8.24, 8.503, 10.885], [3.94, 5.146, 5.26], [1.858, 6.798, 5.669], [2.97, 5.43, 10.02], [4.308, 0.776, 5.958], [9.064, 5.899, 13.832], [1.63, 1.056, 17.485], [6.03, 9.64, 8.932], [7.02, 7.79, 5.875], [5.942, 7.977, 15.369], [3.678, 1.288, 12.304], [7.302, 1.797, 8.344], [9.583, 8.602, 9.928], [4.41, 7.724, 5.514], [0.564, 7.515, 6.345], [4.438, 7.581, 15.772], [9.622, 7.086, 5.718], [4.414, 2.258, 5.209], [3.241, 4.949, 11.561], [8.306, 9.543, 12.113], [1.221, 1.483, 8.831], [6.127, 2.892, 8.384], [3.434, 6.524, 5.995], [4.787, 4.783, 11.967], [3.928, 3.719, 7.332], [5.436, 10.142, 5.601], [4.317, 1.161, 7.55], [8.194, 6.815, 6.469], [3.628, 3.622, 5.743], [8.135, 2.38, 7.06], [10.134, 5.809, 12.622], [0.884, 2.815, 6.327], [3.536, 6.479, 7.605], [10.353, 2.104, 9.481], [1.424, 10.497, 6.407], [8.848, 4.271, 8.573], [2.868, 0.084, 5.67], [5.616, 8.594, 6.164], [9.049, 4.061, 11.072], [0.703, 9.109, 6.088], [7.723, 5.174, 13.3], [2.501, 3.458, 11.719], [4.741, 9.992, 9.881], [10.112, 3.799, 6.239], [4.089, 2.593, 9.825], [3.437, 6.755, 9.205], [1.507, 2.741, 7.844], [4.766, 7.307, 10.045], [4.459, 6.826, 17.269], [3.129, 2.08, 11.028], [2.624, 8.159, 9.608], [10.527, 2.76, 15.617], [6.656, 6.174, 19.314], [10.329, 0.78, 21.673], [8.582, 10.164, 21.386], [10.5, 1.071, 19.557], [6.83, 9.842, 23.198], [8.58, 7.44, 21.194], [8.577, 2.19, 21.186], [8.842, 1.56, 15.694], [3.323, 6.489, 19.506], [8.248, 3.159, 17.101], [5.079, 8.694, 22.775], [10.258, 6.28, 19.646], [10.082, 10.275, 15.927], [1.578, 8.696, 22.778], [1.578, 4.918, 21.388], [5.146, 1.246, 17.479], [5.078, 10.165, 21.383], [8.578, 3.441, 22.772], [5.087, 3.968, 17.618], [8.58, 4.915, 21.386], [6.966, 3.453, 19.352], [8.537, 7.452, 19.05], [3.33, 2.149, 23.142], [3.334, 7.4, 23.151], [8.617, 6.033, 17.591], [6.829, 6.029, 21.677], [3.303, 3.71, 19.42], [10.621, 10.256, 17.845], [10.162, 8.662, 18.961], [5.077, 4.917, 21.387], [6.826, 7.401, 23.146], [6.828, 2.149, 23.14], [3.382, 1.083, 19.433], [9.064, 0.947, 13.775], [5.075, 7.442, 21.191], [7.977, 8.533, 17.299], [5.077, 2.191, 21.186], [10.325, 2.148, 23.145], [1.578, 10.166, 21.385], [3.328, 0.78, 21.671], [1.576, 7.444, 21.196], [2.14, 3.572, 17.139], [8.716, 2.358, 19.046], [8.58, 8.694, 22.777], [10.714, 4.494, 16.633], [3.328, 9.842, 23.198], [1.575, 2.193, 21.188], [5.077, 3.441, 22.772], [10.33, 9.84, 23.202], [10.326, 7.398, 23.154], [1.349, 7.366, 19.051], [10.328, 6.031, 21.68], [1.686, 2.43, 18.99], [1.577, 3.444, 22.774], [6.831, 0.778, 21.67], [3.328, 6.032, 21.679], [6.806, 10.191, 17.95], [4.904, 9.305, 18.111], [10.408, 3.488, 18.585], [6.775, 0.986, 19.529], [7.052, 4.692, 17.675], [5.202, 7.611, 19.13], [5.093, 2.487, 19.126], [6.828, 4.59, 23.2], [6.905, 8.713, 19.498], [3.636, 9.018, 15.662], [9.459, 5.405, 15.302], [1.591, 4.979, 14.955], [10.328, 4.589, 23.202], [3.333, 5.017, 17.854], [3.327, 4.59, 23.202], [6.126, 3.945, 13.199], [4.645, 3.274, 14.473], [7.681, 7.125, 15.852], [8.736, 7.491, 14.157], [5.582, 0.304, 13.85], [6.613, 5.461, 15.928], [7.286, 0.853, 12.886], [3.525, 10.161, 13.601], [5.499, 1.677, 15.437], [7.195, 2.464, 14.531], [3.525, 1.017, 15.459], [1.678, 0.29, 13.697], [3.688, 6.511, 14.831], [10.349, 9.367, 13.782], [2.472, 5.88, 12.615], [3.356, 10.417, 17.281], [8.761, 0.747, 17.843], [1.954, 9.043, 18.014], [1.323, 7.64, 14.232], [7.085, 0.417, 16.044], [2.181, 2.668, 14.421], [6.615, 2.433, 12.01], [1.479, 6.026, 17.564]]}, "notes_on_the_results": {"known_limit": "Where our DFT code holds a lanthanide's 4f shell in the core, it uses pslibrary's PAW files with an added f projector. That projector was set by agreement with VASP, so a repeat in VASP isn't wholly independent. "}, "run_times": ["melt and quench of 2 cells with the learned potential PET-MAD, 64 runs (167 atoms): 2,138 to 7,939 s each on 4 vCPUs (AMD EPYC, Intel Xeon).", "r²SCAN relaxation in our DFT code, 128 runs (167 atoms): 136 to 1,283 s each on 16 vCPUs (AMD EPYC, Intel Xeon).", "HSE06 single point in our DFT code, 4 runs (167 atoms): 531 to 1,352 s each on 16 vCPUs (AMD EPYC, Intel Xeon)."]}